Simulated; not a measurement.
{"material": "amorphous Si₀.₉Zn₀.₁O₁.₉ on monolayer MoS₂", "family": "amorphous insulators on monolayer channels", "design": {"channel": "MoS2", "host": "Si", "guest": "Zn", "share": 0.1, "nitrogen": 0}, "what": "one periodic stack of amorphous Si₀.₉Zn₀.₁O₁.₉ and monolayer MoS₂, with two interfaces", "formula": "Mo12Zn4H8O88S24Si40", "method": "A stack is periodic, with one perfect trigonal prismatic sheet of 12 formula units between the two faces of a film of the insulator. The film was melted and quenched alone by the learned potential PET-MAD, with every mass set to 25 u, and four hydrogens on each face, which extra anions balance (two H₂O in an oxide). Restraints kept it within 21 Å, the anions apart, and each hydrogen on an anion near its face. That potential, with D3's dispersion, laid the sheet on the film and set the stack's height. Then r²SCAN+rVV10 relaxed its atoms for up to about eight steps at Γ, and r²SCAN at one other k-point lined up the sheet and the film's middle by the potentials at their atoms. The insulator's edges are medians over 6 cells of the glass alone, which PET-MAD quenched and r²SCAN relaxed. They are from PBE0 with 1/ε∞ of exact exchange, in one snapshot of PET-MAD's zero-point and 300 K vibrations. The sheet is cut from the 2H crystal, as r²SCAN+rVV10 relaxes that. Its edges are the free sheet's in HSE06, each moved as spin–orbit coupling moves r²SCAN's. The code is our DFT code, but for the crystal, the spin–orbit shifts and the glass's ε∞, which are VASP's.", "check_against_measurements": {"summary": "This method failed its check, against 20 barriers for holes by photoemission on MoS₂ and WS₂ of one or more layers. A change of insulator was 1.31 eV off (root mean square), where 0.5 was allowed and predicting no change gives 1.28. The values were 1.0 eV off, and the worst, one each of TiO₂ and ZnO, 2.5 eV. Three changes of channel on silica were 0.95 eV off, against 0.57. Six conduction edges by internal photoemission were from 0.4 eV too low to 1.4 eV too high. These figures are from before hydrogen was tethered to the anions in the melt. The channel's gap, which the barrier for electrons subtracts, is unchecked, as are the density, the permittivity and the bonds.", "properties": {}}, "caveats": ["The barriers rest on the dipoles of the film's faces, which the potential and the assumed amount of hydrogen set, and the standard errors leave that out. The potential feels no long-range field, and nothing keeps a film unpolarised. So a stack's barriers are for the film's middle, between faces whose own can differ by 2 eV. An insulator that is grown on a sheet may meet it quite differently, and its screening of the sheet's gap isn't included.", "A stack has a gap if r²SCAN gives it over 0.3 eV at its one k-point. The others are averaged in, and the mean is unsound if they are the majority.", "By our own rule, a cell is partly crystallised if its cations' strongest Bragg peak is over half a perfect crystal's. Glassy ones have 0.15 to 0.4 of it, and some lie between.", "The hybrid's gaps of these glasses can miss those of real films by about 2 eV either way. Silica's is 9.9 eV against a measured 8.9 (Afanas'ev and Stesmans, 2000).", "The quick quench leaves defects in some films, such as molecules of water, or silicon with under four anions."], "against_photoemission": "This very pair wasn't compared. In the check's SiO₂ on monolayer MoS₂, the insulator's conduction edge over the channel's valence edge is 1.41 eV above one group's measured value. In the check's SiO₂ on multilayer MoS₂, the insulator's conduction edge over the channel's valence edge is 0.97 eV above one group's measured value. This design may miss by another amount.", "this_stack": {"electron_barrier_ev": 2.19, "hole_barrier_ev": 4.62, "r2scan_gap_at_one_k_point_ev": 2.125}, "mean_of_all_stacks": {"electron_barrier_ev": 2.503, "hole_barrier_ev": 4.311, "percent_with_a_gap": 100.0}, "partly_crystallised": false, "strongest_bragg_peak_of_the_cations": 0.26, "closest_pair_across_without_hydrogen": {"atoms": "S–O", "angstrom": 2.68}, "hydrogens_on_no_anion": 0, "oxygens_with_two_or_more_hydrogens": 0, "silicons_with_under_four_anions": 1, "quench_ps": 13.8, "structure_from_learned_potential": {"lattice_angstrom": [[11.0, 0.0, 0.0], [-5.5, 9.526, 0.0], [0.0, 0.0, 26.921]], "sites_fractional": [["Mo", 0.1767, 0.6645, 0.0548], ["S", 0.8431, 0.331, 0.9963], ["S", 0.8425, 0.3319, 0.1116], ["Mo", 0.3426, 0.9982, 0.0546], ["S", 0.0123, 0.6657, 0.9972], ["S", 0.0092, 0.6643, 0.1122], ["Mo", 0.1767, 0.1654, 0.0543], ["S", 0.8431, 0.832, 0.9971], ["S", 0.8426, 0.8315, 0.1123], ["Mo", 0.3422, 0.4976, 0.0545], ["S", 0.0101, 0.1646, 0.9966], ["S", 0.0108, 0.1652, 0.1119], ["Mo", 0.5081, 0.8302, 0.0539], ["S", 0.1762, 0.4983, 0.9968], ["S", 0.1758, 0.4976, 0.1123], ["Mo", 0.5084, 0.3311, 0.0546], ["S", 0.1762, 0.9984, 0.9968], ["S", 0.1765, 0.9993, 0.1124], ["Mo", 0.676, 0.6642, 0.0543], ["S", 0.3423, 0.3317, 0.9967], ["S", 0.3423, 0.3321, 0.1123], ["Mo", 0.8435, 0.9983, 0.0545], ["S", 0.509, 0.6636, 0.9966], ["S", 0.509, 0.6646, 0.112], ["Mo", 0.6757, 0.1647, 0.0541], ["S", 0.3417, 0.8312, 0.9966], ["S", 0.3428, 0.8316, 0.1122], ["Mo", 0.8434, 0.4981, 0.0538], ["S", 0.5087, 0.1648, 0.9967], ["S", 0.5101, 0.1652, 0.1122], ["Mo", 0.0101, 0.8316, 0.0545], ["S", 0.6746, 0.4968, 0.9969], ["S", 0.6775, 0.4976, 0.1115], ["Mo", 0.0099, 0.3311, 0.0544], ["S", 0.6762, 0.9977, 0.9965], ["S", 0.6745, 0.997, 0.1111], ["O", 0.626, 0.0745, 0.2748], ["O", 0.2051, 0.6836, 0.6964], ["O", 0.0796, 0.9833, 0.4587], ["O", 0.9201, 0.0954, 0.2845], ["Si", 0.0306, 0.9674, 0.8152], ["O", 0.4767, 0.4098, 0.6777], ["O", 0.4319, 0.6241, 0.5273], ["O", 0.4752, 0.1598, 0.3078], ["Si", 0.198, 0.2777, 0.3893], ["O", 0.188, 0.2591, 0.449], ["O", 0.1569, 0.0139, 0.6409], ["Si", 0.891, 0.678, 0.861], ["O", 0.9422, 0.5548, 0.728], ["O", 0.3104, 0.8122, 0.5195], ["Si", 0.0573, 0.2977, 0.7215], ["O", 0.1523, 0.6841, 0.7911], ["O", 0.0444, 0.5726, 0.3623], ["O", 0.2865, 0.3681, 0.843], ["O", 0.0383, 0.7333, 0.4343], ["O", 0.3004, 0.8119, 0.8672], ["O", 0.075, 0.341, 0.2388], ["O", 0.0628, 0.5863, 0.5451], ["O", 0.9593, 0.174, 0.7605], ["Zn", 0.5886, 0.2765, 0.4099], ["Si", 0.2014, 0.73, 0.5623], ["O", 0.4991, 0.3481, 0.8849], ["Si", 0.328, 0.2736, 0.5675], ["Si", 0.6563, 0.2312, 0.2971], ["O", 0.7724, 0.9854, 0.3645], ["O", 0.7064, 0.2763, 0.3556], ["O", 0.9042, 0.8293, 0.6009], ["O", 0.3127, 0.4349, 0.3723], ["O", 0.5985, 0.2178, 0.474], ["O", 0.4804, 0.8155, 0.6847], ["O", 0.8459, 0.296, 0.2834], ["O", 0.2022, 0.2996, 0.7045], ["Si", 0.3049, 0.0962, 0.7644], ["O", 0.6059, 0.838, 0.4378], ["O", 0.6042, 0.6064, 0.468], ["O", 0.9528, 0.1016, 0.4994], ["Si", 0.2988, 0.822, 0.8075], ["O", 0.6662, 0.364, 0.2633], ["Si", 0.3596, 0.8848, 0.3642], ["O", 0.5507, 0.5119, 0.8064], ["Si", 0.4748, 0.9409, 0.2596], ["O", 0.2532, 0.1775, 0.3668], ["Si", 0.4786, 0.4777, 0.3612], ["O", 0.75, 0.879, 0.5397], ["O", 0.7793, 0.6648, 0.7439], ["Si", 0.535, 0.5589, 0.5221], ["O", 0.0732, 0.0688, 0.8629], ["O", 0.207, 0.0441, 0.2811], ["O", 0.1006, 0.4462, 0.7469], ["O", 0.1392, 0.8113, 0.5933], ["O", 0.3465, 0.5543, 0.6716], ["O", 0.1142, 0.5409, 0.4544], ["Si", 0.6913, 0.5301, 0.7802], ["Si", 0.6161, 0.396, 0.6851], ["O", 0.6638, 0.6213, 0.5621], ["O", 0.5774, 0.6478, 0.3729], ["Si", 0.8339, 0.0499, 0.5414], ["O", 0.5509, 0.0547, 0.7249], ["O", 0.996, 0.7748, 0.6792], ["O", 0.6153, 0.2629, 0.661], ["Si", 0.7334, 0.2064, 0.4848], ["O", 0.3846, 0.8502, 0.3079], ["O", 0.8275, 0.7931, 0.4218], ["O", 0.684, 0.9377, 0.7566], ["Si", 0.9635, 0.8167, 0.4548], ["O", 0.3889, 0.2049, 0.6054], ["Si", 0.9157, 0.2189, 0.2522], ["O", 0.2863, 0.7545, 0.4038], ["Si", 0.9321, 0.0641, 0.342], ["Si", 0.3669, 0.1176, 0.261], ["Zn", 0.2648, 0.5077, 0.5663], ["O", 0.4081, 0.2617, 0.2312], ["O", 0.8503, 0.6622, 0.9154], ["O", 0.1091, 0.3815, 0.5308], ["O", 0.3853, 0.0006, 0.2294], ["Zn", 0.9045, 0.402, 0.3458], ["O", 0.832, 0.1477, 0.201], ["Si", 0.3317, 0.6909, 0.6641], ["Si", 0.0996, 0.5913, 0.7409], ["O", 0.4174, 0.0081, 0.6406], ["Si", 0.8494, 0.0078, 0.7478], ["O", 0.7257, 0.1062, 0.5316], ["O", 0.1387, 0.0378, 0.7696], ["O", 0.4251, 0.8113, 0.7805], ["O", 0.8671, 0.0009, 0.6876], ["O", 0.2835, 0.3619, 0.608], ["O", 0.0078, 0.9682, 0.3468], ["Si", 0.1142, 0.648, 0.4129], ["O", 0.8724, 0.3597, 0.4928], ["O", 0.5192, 0.9821, 0.3869], ["O", 0.8029, 0.549, 0.8239], ["O", 0.7525, 0.5332, 0.6618], ["O", 0.0361, 0.217, 0.3688], ["O", 0.4963, 0.4577, 0.3024], ["Si", 0.6585, 0.7191, 0.4236], ["O", 0.2466, 0.9399, 0.364], ["O", 0.5095, 0.8444, 0.2232], ["Si", 0.0368, 0.4605, 0.5057], ["O", 0.3211, 0.9707, 0.7885], ["Si", 0.4325, 0.3664, 0.8337], ["Si", 0.5446, 0.405, 0.254], ["O", 0.0102, 0.8169, 0.8349], ["O", 0.7572, 0.1261, 0.4372], ["O", 0.5232, 0.3953, 0.3971], ["O", 0.9092, 0.1, 0.5951], ["Si", 0.8576, 0.1121, 0.6492], ["O", 0.3908, 0.2346, 0.7978], ["O", 0.5956, 0.5303, 0.2132], ["O", 0.8826, 0.9223, 0.7888], ["Si", 0.6643, 0.9893, 0.4046], ["Si", 0.1765, 0.0265, 0.3405], ["O", 0.4441, 0.3914, 0.5318], ["O", 0.6438, 0.3944, 0.7448], ["O", 0.9011, 0.759, 0.5098], ["O", 0.3482, 0.1326, 0.7065], ["O", 0.2856, 0.6821, 0.6053], ["Si", 0.3291, 0.4019, 0.6674], ["Si", 0.573, 0.1007, 0.6667], ["O", 0.9615, 0.2688, 0.6718], ["Si", 0.1061, 0.1274, 0.4858], ["Si", 0.8054, 0.7703, 0.5527], ["Si", 0.5333, 0.9023, 0.7372], ["O", 0.6975, 0.0809, 0.6443], ["Si", 0.8695, 0.6355, 0.7017], ["Si", 0.3241, 0.0851, 0.648], ["Si", 0.0457, 0.8542, 0.6265], ["O", 0.1995, 0.1565, 0.5359], ["Zn", 0.4267, 0.7667, 0.4835], ["H", 0.4408, 0.7902, 0.1982], ["H", 0.142, 0.3104, 0.2334], ["H", 0.589, 0.6102, 0.224], ["H", 0.7402, 0.0676, 0.2064], ["H", 0.3621, 0.8948, 0.8858], ["H", 0.1261, 0.1693, 0.8571], ["H", 0.5839, 0.4264, 0.8979], ["H", 0.2905, 0.4368, 0.8661]]}, "structure_after_r2scan": {"lattice_angstrom": [[11.0, 0.0, 0.0], [-5.5, 9.526, 0.0], [0.0, 0.0, 26.921]], "sites_fractional": [["Mo", 0.2442, 0.658, 0.0511], ["S", 0.9109, 0.3256, 0.9919], ["S", 0.9106, 0.3261, 0.1078], ["Mo", 0.4105, 0.9924, 0.0506], ["S", 0.0806, 0.6589, 0.9932], ["S", 0.0768, 0.658, 0.1088], ["Mo", 0.2435, 0.1582, 0.0503], ["S", 0.9111, 0.8251, 0.9923], ["S", 0.9104, 0.8247, 0.1083], ["Mo", 0.4108, 0.4919, 0.0504], ["S", 0.0771, 0.1583, 0.9922], ["S", 0.0765, 0.1581, 0.1084], ["Mo", 0.5774, 0.825, 0.0494], ["S", 0.244, 0.4919, 0.9924], ["S", 0.2438, 0.4906, 0.1087], ["Mo", 0.5773, 0.3251, 0.0508], ["S", 0.2439, 0.9916, 0.9922], ["S", 0.2436, 0.9921, 0.1085], ["Mo", 0.7441, 0.6582, 0.0501], ["S", 0.4106, 0.3253, 0.9927], ["S", 0.4101, 0.3251, 0.1084], ["Mo", 0.9104, 0.9914, 0.0501], ["S", 0.5772, 0.6576, 0.9918], ["S", 0.5777, 0.6596, 0.1078], ["Mo", 0.7442, 0.1587, 0.05], ["S", 0.4094, 0.825, 0.9925], ["S", 0.4118, 0.8256, 0.1081], ["Mo", 0.9113, 0.4923, 0.0499], ["S", 0.5769, 0.1587, 0.9925], ["S", 0.5781, 0.1585, 0.1087], ["Mo", 0.0776, 0.8248, 0.0503], ["S", 0.7428, 0.4905, 0.9924], ["S", 0.745, 0.4923, 0.1082], ["Mo", 0.0769, 0.3249, 0.0502], ["S", 0.7445, 0.9921, 0.9917], ["S", 0.7426, 0.9901, 0.1073], ["O", 0.6187, 0.0726, 0.2789], ["O", 0.1862, 0.6935, 0.7006], ["O", 0.0625, 0.9892, 0.4589], ["O", 0.9202, 0.1014, 0.2808], ["Si", 0.999, 0.9567, 0.8124], ["O", 0.4503, 0.4098, 0.6823], ["O", 0.4018, 0.6327, 0.5239], ["O", 0.4678, 0.1603, 0.3096], ["Si", 0.191, 0.2825, 0.3875], ["O", 0.1753, 0.2662, 0.4475], ["O", 0.1327, 0.0132, 0.6353], ["Si", 0.9067, 0.6618, 0.8582], ["O", 0.924, 0.5727, 0.7313], ["O", 0.2635, 0.8158, 0.5286], ["Si", 0.0315, 0.3044, 0.723], ["O", 0.1318, 0.6882, 0.7957], ["O", 0.0358, 0.5693, 0.3686], ["O", 0.2769, 0.3514, 0.8632], ["O", 0.0248, 0.7388, 0.4377], ["O", 0.2851, 0.832, 0.8692], ["O", 0.0623, 0.3501, 0.2345], ["O", 0.0288, 0.5756, 0.5504], ["O", 0.9354, 0.182, 0.7624], ["Zn", 0.5788, 0.281, 0.4078], ["Si", 0.1595, 0.7217, 0.5708], ["O", 0.4711, 0.266, 0.8746], ["Si", 0.3084, 0.2842, 0.5679], ["Si", 0.6497, 0.2307, 0.2987], ["O", 0.7677, 0.0022, 0.3612], ["O", 0.7022, 0.2804, 0.3566], ["O", 0.8721, 0.8284, 0.6033], ["O", 0.3059, 0.4381, 0.3692], ["O", 0.5905, 0.2294, 0.4729], ["O", 0.4585, 0.8224, 0.6858], ["O", 0.8408, 0.2954, 0.2849], ["O", 0.1744, 0.3029, 0.7059], ["Si", 0.2665, 0.0937, 0.7615], ["O", 0.6048, 0.8473, 0.4325], ["O", 0.5797, 0.6113, 0.4654], ["O", 0.9411, 0.1131, 0.4998], ["Si", 0.2771, 0.8333, 0.8099], ["O", 0.6603, 0.3617, 0.2641], ["Si", 0.3534, 0.8933, 0.3662], ["O", 0.5303, 0.4925, 0.8198], ["Si", 0.469, 0.9384, 0.2627], ["O", 0.2443, 0.1782, 0.3679], ["Si", 0.4723, 0.4825, 0.3574], ["O", 0.7347, 0.8943, 0.5396], ["O", 0.7441, 0.6578, 0.7546], ["Si", 0.5091, 0.5716, 0.5192], ["O", 0.057, 0.0497, 0.8619], ["O", 0.2014, 0.0462, 0.2816], ["O", 0.0746, 0.4529, 0.7484], ["O", 0.0857, 0.7762, 0.6088], ["O", 0.3255, 0.5589, 0.6766], ["O", 0.123, 0.5688, 0.4624], ["Si", 0.6664, 0.5169, 0.7889], ["Si", 0.592, 0.4001, 0.6899], ["O", 0.6353, 0.6347, 0.5601], ["O", 0.57, 0.652, 0.3691], ["Si", 0.8225, 0.0646, 0.5418], ["O", 0.5219, 0.062, 0.7237], ["O", 0.9537, 0.7968, 0.6884], ["O", 0.5933, 0.2721, 0.6621], ["Si", 0.7253, 0.2172, 0.4824], ["O", 0.3772, 0.8485, 0.3115], ["O", 0.8139, 0.79, 0.4209], ["O", 0.6604, 0.9541, 0.7574], ["Si", 0.9468, 0.8222, 0.4561], ["O", 0.3685, 0.2139, 0.6053], ["Si", 0.9082, 0.2229, 0.2498], ["O", 0.2783, 0.7668, 0.4093], ["Si", 0.9263, 0.0722, 0.3389], ["Si", 0.3617, 0.1168, 0.2619], ["Zn", 0.2478, 0.5154, 0.5695], ["O", 0.4041, 0.2586, 0.2309], ["O", 0.934, 0.6493, 0.9124], ["O", 0.0947, 0.3861, 0.5323], ["O", 0.38, 0.9974, 0.2321], ["Zn", 0.9012, 0.402, 0.3458], ["O", 0.8161, 0.1497, 0.2005], ["Si", 0.309, 0.6941, 0.6678], ["Si", 0.0782, 0.6006, 0.7443], ["O", 0.3969, 0.0155, 0.638], ["Si", 0.8248, 0.0168, 0.7494], ["O", 0.7229, 0.1307, 0.5324], ["O", 0.0988, 0.0263, 0.7644], ["O", 0.4013, 0.8226, 0.7814], ["O", 0.8435, 0.0094, 0.689], ["O", 0.265, 0.3704, 0.6103], ["O", 0.9986, 0.9735, 0.3461], ["Si", 0.1034, 0.6577, 0.4167], ["O", 0.8682, 0.3715, 0.4852], ["O", 0.5116, 0.9934, 0.3882], ["O", 0.7859, 0.5308, 0.828], ["O", 0.7261, 0.544, 0.669], ["O", 0.0312, 0.2253, 0.3657], ["O", 0.4903, 0.4608, 0.2989], ["Si", 0.6447, 0.7243, 0.4207], ["O", 0.2332, 0.9388, 0.3648], ["O", 0.503, 0.8402, 0.2272], ["Si", 0.0224, 0.4655, 0.508], ["O", 0.2908, 0.9763, 0.7882], ["Si", 0.4058, 0.3384, 0.8394], ["Si", 0.5407, 0.4036, 0.252], ["O", 0.9751, 0.8027, 0.8264], ["O", 0.7483, 0.131, 0.4373], ["O", 0.5165, 0.4015, 0.3943], ["O", 0.8927, 0.1094, 0.5967], ["Si", 0.8354, 0.1201, 0.65], ["O", 0.3413, 0.2382, 0.7918], ["O", 0.5987, 0.5226, 0.2092], ["O", 0.851, 0.9274, 0.7905], ["Si", 0.6583, 0.9967, 0.403], ["Si", 0.1667, 0.0286, 0.3403], ["O", 0.42, 0.4047, 0.532], ["O", 0.6173, 0.389, 0.7492], ["O", 0.8825, 0.7691, 0.5115], ["O", 0.3149, 0.1282, 0.704], ["O", 0.257, 0.6773, 0.6095], ["Si", 0.3054, 0.4055, 0.6705], ["Si", 0.5499, 0.109, 0.6658], ["O", 0.9362, 0.2768, 0.6733], ["Si", 0.0923, 0.1359, 0.485], ["Si", 0.7818, 0.78, 0.5529], ["Si", 0.5085, 0.9126, 0.7378], ["O", 0.6754, 0.089, 0.6444], ["Si", 0.8394, 0.6473, 0.7099], ["Si", 0.299, 0.0873, 0.6453], ["Si", 0.0081, 0.8525, 0.6327], ["O", 0.1832, 0.1654, 0.5358], ["Zn", 0.3364, 0.7364, 0.4827], ["H", 0.4549, 0.8135, 0.1956], ["H", 0.1248, 0.3273, 0.2172], ["H", 0.5841, 0.6008, 0.2141], ["H", 0.7354, 0.0584, 0.2062], ["H", 0.3249, 0.9174, 0.8883], ["H", 0.1011, 0.151, 0.8619], ["H", 0.5138, 0.3081, 0.906], ["H", 0.2903, 0.4057, 0.8929]]}, "definitions": "The barrier for holes is the channel's valence edge less the insulator's, and that for electrons is the insulator's conduction edge less the channel's. By our own rule, the glass's valence edge passes over one filled level for every 20 anions, which in oxides usually puts it 0.2 to 0.7 eV under the highest, and with nitrogen can put it further. Its conduction edge passes over up to as many empty levels that are spread over fewer than ten atoms.", "run_times": ["r²SCAN and HSE06 on the channel in our DFT code, 2 runs (3 to 12 atoms): 8 to 30 s each on 16 vCPUs (AMD EPYC, Intel Xeon).", "melt, quench and vibrations of the glass with PET-MAD, 6 runs (116 atoms): 1,247 to 2,965 s each on 4 vCPUs (AMD EPYC, Intel Xeon).", "r²SCAN relaxation of the glass in our DFT code, 6 runs (116 atoms): 167 to 259 s each on 16 vCPUs (AMD EPYC, Intel Xeon).", "levels of the glass in our DFT code, once with HSE06 and twice with dielectric-dependent PBE0, 6 runs (116 atoms): 216 to 389 s each on 16 vCPUs (AMD EPYC, Intel Xeon).", "melt and quench of the film with PET-MAD, 16 runs (140 atoms): 1,826 to 2,728 s each on 4 vCPUs (AMD EPYC).", "relaxation of the sheet on the film with PET-MAD and D3, 16 runs (176 atoms): 410 to 1,169 s each on 4 vCPUs (AMD EPYC).", "r²SCAN+rVV10 relaxation of the stack in our DFT code, 16 runs (176 atoms): 52 to 173 s each on 16 vCPUs (AMD EPYC, Intel Xeon)."]}